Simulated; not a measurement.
{"formula": "PdPtS2", "space_group": "Pmmm", "property": "spin–orbit splittings at the band edges", "method": {"name": "r²SCAN with spin–orbit coupling", "program": "dft", "known_error": "In our tests on 11 semiconductors with no atom heavier than tellurium, r²SCAN's split-off energies were typically 5% under the measured ones (in Carrier and Wei, arXiv:cond-mat/0403409), while its gaps are usually too narrow, and its spin splittings have had only one test against measurement (Sakano et al., arXiv:1205.3005)."}, "notes": ["The bands, and so the gap, were made self-consistent with spin–orbit coupling, with no atom moved.", "The crystal has an inversion, which with time reversal keeps every level twofold, so no band's spins are split.", "Coordinates of k are in the reciprocal axes of the conventional cell.", "The remaining notes are on the crystal's structure and ground state.", "The ground state's two gaps alone don't show whether spin–orbit coupling has inverted the bands."], "caution": "The crystal's structure or ground state is in some doubt; see the notes after the results.", "values": {"r²SCAN_gap_without_the_coupling_eV": 0.2, "r²SCAN_gap_with_the_coupling_eV": 0.16, "valence_top_at": "zone-boundary point k = (0.5, 0.5, 0)", "conduction_bottom_at": "zone-boundary point k = (0.5, 0.5, 0)", "valence_spin_splitting_meV": 0, "valence_spin_splitting_coefficient_α_eV_Å": 0, "conduction_spin_splitting_meV": 0, "conduction_spin_splitting_coefficient_α_eV_Å": 0}, "structure": {"cell": {"a": 3.497, "b": 3.496, "c": 6.142}, "sites": [["Pd", "1a", 0, 0, 0], ["Pt", "1h", 0.5, 0.5, 0.5], ["S", "2s", 0.5, 0, 0.2523]], "relaxed_in": "r²SCAN", "starting_structure": "a calculated one from the Open Quantum Materials Database"}, "ground_state": {"method": "r²SCAN", "program": "dft", "energy_above_hull_meV_per_atom": 3, "magnetic_order": "none"}, "notes_on_the_results": {"notes": ["Without the coupling, neither edge is a threefold level that lies clear of the other bands, so no split-off energy is given.", "The remaining notes are on the crystal's structure and ground state.", "In r²SCAN, a gap as narrow as this crystal's is often half the real one, or less."]}, "run_times": {"this_property": ["r²SCAN+SOC single point with band energies (4 atoms, 192 k-points, with a search for the band edges over many further k-points): 7 s on 16 vCPUs (AMD EPYC)."]}}